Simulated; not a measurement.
{"formula": "Ba2MoO3F4", "space_group": "Cc", "property": "lattice thermal conductivity", "of": {"temperature_K": 300}, "method": {"name": "the phonons' Boltzmann equation with three-phonon, four-phonon and isotope scattering, and wave-like tunnelling between branches, on forces from r²SCAN", "program": "The DFT code, phono3py 4.13 and FourPhonon 1.3, with our own scripts for the force constants", "known_error": "In our test of r²SCAN near 300 K on 7 crystals with such strongly damped phonons, it was typically a factor of 1.4 from the measured value, and mostly too low."}, "notes": ["The crystal is taken as perfectly ordered, and any mixing of its elements on one kind of site, as in a solid solution, would usually lower the conductivity, and greatly if their masses differ widely.", "The conductivity is a mean over directions, for the perfect lattice as it is at 0 K, whether or not that survives to this temperature.", "The force constants were fitted to the forces in 142 randomly displaced supercells, with Born charges found by perturbation theory with r²SCAN.", "The strongest bonds set the cubic forces' share, which says little of a loosely held atom.", "The carriers' medians are weighted by the heat that each mode carries, and that of the free path needn't be the product of the other two. These medians follow whichever modes still carry the heat, so more scattering can raise them.", "Branches are counted from the lowest at each wavevector.", "The phonons' mesh has 350 wavevectors, and a listed mode's share of the heat is that of all its equivalent wavevectors together. The modes nearest Γ also stand for the longer waves that the mesh misses, so their shares, and those of the lowest frequencies, depend on the mesh.", "Tunnelling between branches is in the conductivity, and is left out of the shares of the heat and of the medians.", "An element's sites are numbered in the order in which the structure lists them.", "Wavevectors q are in the reciprocal axes of the conventional cell.", "The remaining notes are on the crystal's structure and ground state.", "In a wide-gap oxide of Ti, V, Nb, Ta, Mo or W, the gap in r²SCAN is typically 0 to 15% below the measured edge of absorption, by our tests."], "caution": "Some of these results are doubtful; see the notes after them.", "structure": {"cell": {"a": 11.421, "b": 9.428, "c": 7.198, "beta": 126.12}, "sites": [["Ba", "4a", 0, 0.1163, 0], ["Ba", "4a", 0.2072, 0.3214, 0.6803], ["Mo", "4a", 0.3839, 0.0343, 0.5581], ["O", "4a", 0.0587, 0.4085, 0.1787], ["O", "4a", 0.2834, 0.1823, 0.394], ["O", "4a", 0.3688, 0.061, 0.795], ["F", "4a", 0.0011, 0.1519, 0.3771], ["F", "4a", 0.1858, 0.0817, 0.8896], ["F", "4a", 0.3176, 0.464, 0.059], ["F", "4a", 0.4613, 0.1675, 0.1899]], "relaxed_in": "r²SCAN", "starting_structure": "a calculated one from the Materials Project"}, "values": {"conductivity_W_per_m_K": 1.2, "conductivity_by_axis_W_per_m_K": {"a": 1.2, "b": 1.0, "c": 1.7}, "principal_conductivities_W_per_m_K": [1.0, 1.0, 1.7], "isotopically_pure_conductivity_W_per_m_K": 1.2, "conductivity_in_100_nm_grains_W_per_m_K": 1.1, "conductivity_by_axis_within_one_100_nm_grain_W_per_m_K": {"a": 1.1, "b": 0.87, "c": 1.5}, "frequency_below_which_heat_is_carried_in_100_nm_grains_cm-1": {"50%": 46, "90%": 685}, "percent_of_heat_by_the_lowest_three_branches_in_100_nm_grains": 66, "lattice_thermal_diffusivity_mm2_per_s": 0.56, "isochoric_heat_capacity_MJ_per_m3_K": 2.22, "heat_carriers": {"median_free_path_nm": 10, "median_speed_km_per_s": 2.3, "median_lifetime_ps": 4.5, "percent_of_heat_capacity_that_carries_half_the_heat": 0.75}, "frequency_below_which_heat_is_carried_cm-1": {"50%": 42, "90%": 674}, "percent_of_heat_by_frequency_cm-1": {"0 to 100": 76, "100 to 200": 5, "200 to 300": 4, "300 to 400": 3, "400 to 500": 2, "500 to 600": 0, "600 to 700": 2, "700 to 800": 6, "over 800": 2}, "percent_of_heat_by_branch": {"1": 23, "2": 28, "3": 20, "4": 1, "5": 1, "6": 1, "7 to 60": 27}, "modes_that_carry_the_most_heat": [{"branch": 3, "at": "q = (0, 1/5, 0)", "equivalent_wavevectors": 2, "frequency_cm-1": 30, "speed_km_per_s": 4.0, "lifetime_ps": 12, "percent_of_heat": 3.3}, {"branch": 3, "at": "q = (1/5, 0, −1/7)", "equivalent_wavevectors": 2, "frequency_cm-1": 34, "speed_km_per_s": 4.3, "lifetime_ps": 11, "percent_of_heat": 3.2}, {"branch": 3, "at": "q = (1/5, 0, 0)", "equivalent_wavevectors": 2, "frequency_cm-1": 28, "speed_km_per_s": 3.8, "lifetime_ps": 13, "percent_of_heat": 2.9}, {"branch": 2, "at": "q = (1/5, 1/5, −1/7)", "equivalent_wavevectors": 4, "frequency_cm-1": 25, "speed_km_per_s": 2.4, "lifetime_ps": 15, "percent_of_heat": 2.4}, {"branch": 3, "at": "q = (1/5, 1/5, 0)", "equivalent_wavevectors": 4, "frequency_cm-1": 43, "speed_km_per_s": 3.9, "lifetime_ps": 5.4, "percent_of_heat": 2.2}, {"branch": 3, "at": "q = (1/5, 1/5, −1/7)", "equivalent_wavevectors": 4, "frequency_cm-1": 43, "speed_km_per_s": 3.8, "lifetime_ps": 5.3, "percent_of_heat": 2.0}, {"branch": 2, "at": "q = (0, 1/5, 0)", "equivalent_wavevectors": 2, "frequency_cm-1": 18, "speed_km_per_s": 2.5, "lifetime_ps": 20, "percent_of_heat": 1.9}, {"branch": 3, "at": "q = (0, 0, 1/7)", "equivalent_wavevectors": 2, "frequency_cm-1": 37, "speed_km_per_s": 4.1, "lifetime_ps": 7.0, "percent_of_heat": 1.9}], "heat_capacity_weighted_anharmonic_linewidth_percent_of_frequency": 4.9, "cubic_forces_at_classical_thermal_displacements_percent_of_harmonic": 17, "four_phonon_percent_of_heat_carrying_phonons_scattering": 11, "tunnelling_percent_of_conductivity": 29}, "ground_state": {"method": "r²SCAN", "program": "dft", "energy_above_hull_meV_per_atom": 0, "magnetic_order": "none"}, "notes_on_the_results": {"notes": ["The direction of the lowest principal value lies along b.", "The conductivity would be 10% higher without four-phonon scattering, and unchanged in the relaxation-time approximation.", "Our own correction for the longest sound waves, which phono3py's mesh samples poorly, gives 11% of the conductivity.", "The grains' walls are taken to scatter every phonon. The conductivity in grains includes 0.37 W/(m K) of tunnelling, which was calculated again with the walls' scattering added to the modes' widths. The values by axis within one grain include tunnelling.", "Tunnelling isn't calculated again for the mean values without four-phonon scattering and with one isotope of each element, but is held at 0.37 W/(m K).", "By the fitted force constants, the lowest optical mode at Γ is 60 cm⁻¹, with 54% of its kinetic energy on Ba (49% on Ba2), 21% on Mo and 19% on F; and the lowest mode of the waves that double the cell, at q = (1/2, 1/2, 0), is 39 cm⁻¹, with 52% of its kinetic energy on Ba (26% on Ba2 and 26% on Ba1), 25% on Mo, 11% on O and 11% on F. Under 40 cm⁻¹ the fit can be off by tens of cm⁻¹, and can hide a weak instability. A mode can be low because its atoms are heavy, so these shares needn't show which atom is held most loosely.", "At 300 K its phonons are strongly damped. Heat then also shifts their frequencies, which is left out, and can change the value by a third or more.", "A separate calculation of its harmonic spectrum, by frozen waves, found no imaginary mode at its own wavevectors."]}, "run_times": {"this_property": ["Drawing of randomly displaced supercells: 4 s on 4 vCPUs (Intel Xeon).", "r²SCAN single point, 82 runs: from 6 s (100 atoms, 2 k-points) to 29 s (100 atoms, 4 k-points) on 16 vCPUs, summing to 16 min.", "r²SCAN single point, 64 runs: from 19 s (60 atoms, 2 k-points) to 53 s (60 atoms, 4 k-points) on 4 vCPUs (Intel Xeon), summing to 35 min.", "r²SCAN DFPT permittivity and Born charges with their ground state (20 atoms, 32 k-points, further k-points of its own for the field's response): 50 s on 4 vCPUs (Intel Xeon 6975P-C).", "phono3py and FourPhonon, phonon Boltzmann transport with three-phonon scattering and randomly sampled four-phonon processes, after a fit of force constants to given forces (20 atoms, 350 three-phonon q-points): 11 min on 16 vCPUs (Intel Xeon).", "Together these used 9.7 vCPU-hours."]}}